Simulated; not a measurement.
{"formula": "MnAu5Al2", "space_group": "Pbam", "property": "electric field gradients and quadrupole couplings", "method": {"name": "r²SCAN", "program": "dft", "known_error": "These runs use the DFT code's usual PAW data, as the ground state did."}, "notes": ["The gradients are for atoms at rest. Vzz is the tensor's principal value of largest size. A coupling is the size of eQVzz/h, for the isotope's tabulated quadrupole moment Q (Stone, IAEA, INDC(NDS)-0833, 2021). A site's number counts its element's sites in the structure's order.", "Spin–orbit coupling is left out, which can move the gradients at and beside Au. In our tests it moved some heavy elements' by next to nothing, and Bi's in Bi₂Se₃ by over half.", "The remaining notes are on the crystal's structure and ground state.", "r²SCAN can give a metal moments that are too large, or that the real one lacks, and can choose the wrong order."], "caution": "Some of these results are doubtful; see the notes after them.", "structure": {"cell": {"a": 5.561, "b": 10.958, "c": 4.349}, "sites": [["Mn", "2a", 0, 0, 0], ["Au", "2c", 0, 0.5, 0], ["Au", "4g", 0.1347, 0.2351, 0], ["Au", "4h", 0.1894, 0.8888, 0.5], ["Al", "4h", 0.1805, 0.6292, 0.5]], "relaxed_in": "r²SCAN", "starting_structure": "a calculated one from the Alexandria database"}, "values": {"sites": {"Mn": {"Vzz_1e21_V_per_m2": 1.38, "asymmetry": 0.23, "isotope": "55Mn", "quadrupole_coupling_size_MHz": 11.0, "highest_NQR_line_MHz": 3.28}, "Au1": {"Vzz_1e21_V_per_m2": -6.93, "asymmetry": 0.96, "Vzz_axis": "at 36° to its shortest bond (to Mn)", "isotope": "197Au", "quadrupole_coupling_size_MHz": 91.7, "highest_NQR_line_MHz": 52.4}, "Au2": {"Vzz_1e21_V_per_m2": -9.76, "asymmetry": 0.2, "isotope": "197Au", "quadrupole_coupling_size_MHz": 129, "highest_NQR_line_MHz": 65.0}, "Au3": {"Vzz_1e21_V_per_m2": 5.44, "asymmetry": 0.49, "isotope": "197Au", "quadrupole_coupling_size_MHz": 71.9, "highest_NQR_line_MHz": 37.4}, "Al": {"Vzz_1e21_V_per_m2": -0.72, "asymmetry": 0.46, "isotope": "27Al", "quadrupole_coupling_size_MHz": 2.55, "highest_NQR_line_MHz": 0.737}}}, "ground_state": {"method": "r²SCAN", "program": "dft", "energy_above_hull_meV_per_atom": 66, "magnetic_order": "antiferromagnetic"}, "notes_on_the_results": {"notes": ["At Au1, a coarser mesh of k-points changes the gradient by 8%.", "At Au2, a coarser mesh of k-points changes the gradient by 6%.", "At Au3, a coarser mesh of k-points changes the gradient by 6%.", "By Löwdin's projections in the DFT code, Au1's d orbitals hold 9.68 electrons, and dxy + dx²−y² − (dxz + dyz)/2 − dz² is −0.05, with z along the axis of Vzz; Au2's d orbitals hold 9.68 electrons, and dxy + dx²−y² − (dxz + dyz)/2 − dz² is −0.03, with z along the axis of Vzz; Au3's d orbitals hold 9.66 electrons, and dxy + dx²−y² − (dxz + dyz)/2 − dz² is +0.02, with z along the axis of Vzz. These counts move charge from anions to cations, so they compare only between sites with like neighbours, and to about 0.03 electron. A positive imbalance makes Vzz more positive, but uneven p orbitals, which aren't counted, often outweigh it.", "The gradient at Au1, Au2 and Au3 is less sure than the known error says. Those of linear gold(I) were 11 to 38% too small, and those of square-planar gold(III) up to 1.9 mm/s off, most of all where the measured one is near zero.", "At Mn and Al, a coarser mesh of k-points may change the gradient by up to a quarter, or by 0.04 × 10²¹ V/m² where it is small.", "The gradients are those of the magnetic state, whose order, uneven filling of the orbitals or slight distortion can give a site a gradient or an asymmetry that the structure's symmetry forbids. Where it makes a site's atoms differ, the largest is given. Vzz runs from +4.95 to +5.44 at Au3 and from −0.72 to −0.64 at Al. An NQR line leaves out the hyperfine field of that order, which would split it.", "Where the asymmetry is near 1, Vzz's sign and axis say little.", "The remaining notes are on the crystal's structure and ground state.", "In its magnetic order, a distortion shifts atoms by up to 0.02 Å, which is averaged out in the structure that is given."]}, "run_times": {"this_property": ["r²SCAN single point with electric field gradients (32 atoms, 192 k-points, spin-polarised): 3.7 min on 16 vCPUs (Intel Xeon).", "r²SCAN single point with electric field gradients on a coarser k-mesh as a check (32 atoms, 108 k-points, spin-polarised): 2.4 min on 16 vCPUs (Intel Xeon).", "r²SCAN single point (32 atoms, 192 k-points, spin-polarised): 2.1 min on 16 vCPUs (AMD EPYC).", "Together these used 2.2 vCPU-hours."]}}